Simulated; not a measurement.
{"material": "amorphous Si₉₅Al₅ oxynitride with 50% N", "family": "silicate glasses and oxynitrides", "design": {"base": "Si", "second": "Al", "second_percent": 5, "third": null, "third_percent": 0, "fourth": null, "fourth_percent": 0, "nitrogen": 50}, "nominal_atomic_percent": {"Al": 1.94, "N": 30.62, "O": 30.62, "Si": 36.82}, "method": "One cell of this glass, which learned potentials quenched from the melt and DFT then relaxed. One cell's values scatter about the glass's. Springs kept the hot anions from pairing. So fast a quench leaves more disorder than a real glass has, and the composition may really crystallise or unmix. VASP then calculated the cells in r²SCAN+rVV10 at one k-point, without spin. A cell counts as relaxed if no force is over 0.15 eV/Å. A learned potential proposes how the ions follow a strain or a field, and directions in which it slides are pinned. That can leave one cell's modulus a fifth too high. The moduli are Voigt's averages, an upper bound. Neighbours are counted within 1.32 times the cation's usual distance to its three nearest anions, and their means are over the cations. The mean bond length averages each kind of bond's median. The formation energy is from the elements' crystals and molecules, whose runs had their own cutoff and k-meshes, with no correction. The electrons' responses are plain r²SCAN's. The spectrum is of independent electrons on a finer mesh, with the empty bands raised by HSE06's shift. Tauc's line is fitted where α is 30,000 to 200,000 per cm, and no gap is given where it ends well below the cells' lowest transitions. The index is at 633 nm, from ε∞ in a finite field, with that spectrum's dispersion.", "check_against_measurements": {"summary": "Against measurements on dense films and bulk glasses of oxides and oxynitrides, this method's mean error, and its root-mean-square error in a change, were: density 1% low and 5% (45 cases); Young's modulus 18% low and 21% (29 cases); index 1% high and 3% (34 cases); dielectric constant κ 3% low and 37% (76 cases); Tauc gap 13% low and 23% (31 cases, and 1 with no value). Over amorphous materials of all sorts, they were 1% high and 2% for 50 bond lengths, and 1% high and 13% for 53 coordination numbers. No formation energy or thermal conductivity was compared.", "properties": {"density": {"bar": "met", "least_change_taken_as_resolved": "12%"}, "Young's modulus": {"bar": "missed, with an error in a change of 21% (23% among films), against a bar of 11% and 64% for predicting no change", "least_change_taken_as_resolved": "26%"}, "refractive index": {"bar": "missed, with an error in a change of 4.1% among films, against a bar of 3.5% and 19% for predicting no change", "least_change_taken_as_resolved": "7%"}, "dielectric constant κ": {"bar": "missed, with an error in a change of 37% (45% among films), against a bar of 15% and 90% for predicting no change", "least_change_taken_as_resolved": "57%"}, "Tauc gap": {"bar": "missed, with an error in a change of 23%, against a bar of 9% and 39% for predicting no change", "least_change_taken_as_resolved": "26%"}, "mean bond length": {"bar": "missed, with an error in a change of 2.7% among films, against a bar of 2% and 22% for predicting no change", "least_change_taken_as_resolved": "4%"}, "mean coordination number": {"bar": "missed, with an error in a change of 13% (15% among films), against a bar of 10% and 69% for predicting no change", "least_change_taken_as_resolved": "17%"}}}, "atoms_in_the_cell": {"Al": 2, "N": 30, "O": 30, "Si": 36}, "density_g_per_cm3": 2.653, "youngs_modulus_gpa": 143.717, "mean_coordination": 4.0, "mean_bond_length_angstrom": 1.703, "formation_energy_ev_per_atom": -1.879, "static_dielectric_constant": 6.412, "refractive_index": 1.754, "tauc_gap_ev": 4.512, "bulk_modulus_gpa": 88.518, "shear_modulus_gpa": 58.45, "electronic_dielectric_constant": 3.012, "hse06_gap_between_levels_at_gamma_ev": 3.116, "failures": [], "structure_from_the_learned_potential": {"cubic_cell_side_angstrom": 10.729, "positions_angstrom": {"Al": [[0.853, 9.373, 1.572], [6.47, 0.621, 10.454]], "N": [[2.277, 0.372, 5.161], [6.77, 8.993, 2.663], [4.792, 4.766, 4.851], [8.814, 10.013, 8.341], [4.366, 9.861, 6.911], [8.802, 7.638, 9.182], [3.875, 8.609, 9.473], [6.024, 8.313, 5.22], [8.402, 7.206, 1.591], [9.735, 5.45, 5.455], [4.907, 10.699, 3.873], [7.42, 6.343, 6.572], [1.793, 4.64, 4.633], [10.231, 3.255, 0.103], [2.514, 0.03, 8.178], [1.888, 10.138, 0.145], [1.748, 9.037, 3.336], [1.898, 6.327, 8.949], [8.359, 1.547, 3.707], [0.646, 0.399, 2.454], [7.649, 3.63, 5.607], [7.032, 9.574, 10.579], [0.089, 1.157, 9.136], [3.252, 1.163, 2.502], [7.082, 5.817, 3.81], [4.523, 9.697, 1.217], [8.632, 7.859, 4.443], [6.074, 3.197, 3.346], [6.103, 1.102, 1.513], [6.561, 6.144, 9.382]], "O": [[0.686, 4.501, 7.103], [10.295, 0.039, 4.566], [3.193, 6.911, 4.882], [6.58, 8.689, 7.93], [2.634, 7.621, 0.671], [0.557, 9.154, 8.694], [8.16, 1.529, 9.696], [1.162, 2.785, 2.812], [8.698, 4.867, 8.033], [0.587, 7.151, 4.558], [9.986, 7.922, 6.735], [7.784, 2.902, 1.208], [3.893, 2.407, 4.74], [1.842, 2.054, 0.339], [10.295, 2.933, 5.215], [1.778, 3.557, 9.06], [9.098, 4.773, 2.186], [6.537, 5.151, 1.2], [5.595, 7.386, 0.901], [0.962, 5.082, 1.85], [3.159, 4.987, 6.989], [10.501, 8.451, 0.547], [3.407, 4.097, 2.58], [8.86, 1.578, 6.896], [1.941, 8.773, 6.096], [10.033, 5.851, 10.691], [9.388, 9.597, 2.569], [4.161, 5.736, 10.406], [9.243, 0.896, 1.309], [5.14, 0.431, 9.304]], "Si": [[8.4, 8.39, 2.824], [7.726, 5.686, 2.164], [7.777, 6.199, 8.382], [9.217, 0.952, 8.383], [10.297, 4.707, 1.067], [1.724, 1.587, 1.868], [5.726, 6.009, 0.031], [5.813, 9.365, 3.934], [7.66, 9.028, 9.153], [4.066, 10.111, 8.666], [4.695, 0.384, 2.09], [2.645, 10.159, 6.564], [7.257, 7.026, 5.024], [8.948, 2.167, 0.387], [1.91, 4.923, 8.108], [8.784, 2.295, 5.329], [1.816, 4.253, 2.962], [1.236, 10.504, 9.315], [9.623, 0.481, 2.952], [1.965, 7.959, 4.648], [1.081, 10.467, 4.04], [0.825, 2.595, 9.91], [5.607, 8.855, 6.73], [9.928, 7.13, 5.315], [4.441, 3.543, 3.702], [9.895, 8.662, 8.137], [9.456, 7.324, 0.203], [3.064, 6.879, 9.933], [3.227, 9.094, 0.259], [3.518, 0.962, 4.206], [6.04, 8.877, 1.052], [7.101, 2.142, 2.499], [6.469, 4.371, 4.55], [8.436, 4.933, 6.413], [0.341, 4.349, 5.548], [3.265, 5.331, 5.421]]}}, "structure_relaxed_by_dft": {"cubic_cell_side_angstrom": 10.714, "positions_angstrom": {"Al": [[0.806, 9.377, 1.595], [6.451, 0.634, 10.43]], "N": [[2.262, 0.397, 5.164], [6.766, 8.99, 2.672], [4.796, 4.772, 4.842], [8.786, 9.993, 8.317], [4.338, 9.831, 6.904], [8.776, 7.618, 9.166], [3.845, 8.589, 9.482], [6.013, 8.281, 5.223], [8.393, 7.192, 1.595], [9.748, 5.443, 5.447], [4.905, 10.698, 3.88], [7.438, 6.322, 6.575], [1.813, 4.651, 4.61], [10.222, 3.247, 0.097], [2.494, 0.026, 8.18], [1.866, 10.115, 0.171], [1.739, 9.054, 3.326], [1.856, 6.312, 8.966], [8.353, 1.552, 3.683], [0.634, 0.435, 2.471], [7.656, 3.617, 5.596], [7.03, 9.573, 10.574], [0.083, 1.148, 9.131], [3.246, 1.17, 2.508], [7.092, 5.8, 3.818], [4.506, 9.666, 1.243], [8.624, 7.858, 4.444], [6.07, 3.191, 3.338], [6.09, 1.094, 1.506], [6.56, 6.062, 9.372]], "O": [[0.721, 4.462, 7.08], [10.261, 0.041, 4.576], [3.203, 6.93, 4.848], [6.535, 8.656, 7.95], [2.625, 7.589, 0.698], [0.543, 9.138, 8.683], [8.144, 1.522, 9.668], [1.165, 2.817, 2.783], [8.726, 4.844, 8.028], [0.593, 7.145, 4.528], [9.991, 7.905, 6.728], [7.772, 2.893, 1.183], [3.884, 2.428, 4.733], [1.847, 2.048, 0.332], [10.298, 2.928, 5.195], [1.799, 3.548, 9.044], [9.09, 4.751, 2.186], [6.518, 5.134, 1.216], [5.612, 7.376, 0.879], [0.965, 5.101, 1.819], [3.165, 5.051, 6.981], [10.482, 8.442, 0.533], [3.416, 4.119, 2.553], [8.865, 1.569, 6.872], [1.918, 8.775, 6.073], [9.996, 5.836, 10.66], [9.405, 9.575, 2.556], [4.146, 5.721, 10.397], [9.223, 0.879, 1.288], [5.12, 0.422, 9.294]], "Si": [[8.392, 8.382, 2.826], [7.717, 5.673, 2.173], [7.779, 6.164, 8.38], [9.205, 0.941, 8.361], [10.28, 4.7, 1.055], [1.726, 1.595, 1.868], [5.717, 5.985, 0.034], [5.812, 9.358, 3.947], [7.633, 9.013, 9.141], [4.046, 10.085, 8.66], [4.682, 0.382, 2.091], [2.623, 10.157, 6.563], [7.256, 7.01, 5.027], [8.94, 2.159, 0.369], [1.914, 4.925, 8.101], [8.785, 2.283, 5.304], [1.827, 4.279, 2.933], [1.227, 10.476, 9.325], [9.602, 0.491, 2.941], [1.961, 7.967, 4.619], [1.067, 10.473, 4.048], [0.833, 2.591, 9.887], [5.574, 8.815, 6.732], [9.926, 7.124, 5.302], [4.442, 3.555, 3.684], [9.869, 8.642, 8.127], [9.434, 7.313, 0.201], [3.039, 6.864, 9.934], [3.205, 9.068, 0.29], [3.517, 0.975, 4.214], [6.035, 8.872, 1.058], [7.086, 2.139, 2.478], [6.469, 4.356, 4.55], [8.455, 4.911, 6.405], [0.362, 4.344, 5.527], [3.277, 5.357, 5.403]]}}, "run_times": ["melt and quench on the learned potential PET-MAD-S 1.6 (with VASP's single points, to correct its pressure), 6 runs (98 atoms): 2,689 to 7,415 s each on 4 vCPUs (AMD EPYC, Intel Xeon).", "r²SCAN+rVV10 relaxation in VASP, 6 runs (98 atoms): 260 to 406 s each on 16 vCPUs (AMD EPYC).", "r²SCAN response to a field in VASP, 4 runs (98 atoms): 749 to 1,140 s each on 16 vCPUs (AMD EPYC).", "r²SCAN+rVV10 force constants in VASP, 4 runs (98 atoms): 375 to 517 s each on 16 vCPUs (AMD EPYC).", "r²SCAN+rVV10 elastic constants in VASP, 6 runs (98 atoms): 522 to 880 s each on 16 vCPUs (AMD EPYC, Intel Xeon).", "HSE06 levels in VASP, 4 runs (98 atoms): 90 to 146 s each on 16 vCPUs (AMD EPYC, Intel Xeon).", "r²SCAN optical spectrum in VASP, 4 runs (98 atoms): 305 to 1,321 s each on 16 vCPUs (AMD EPYC, Intel Xeon)."]}